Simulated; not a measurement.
{"formula": "Pd14ZnAl", "space_group": "P4/mmm", "property": "orbital make-up of the electronic states", "method": {"name": "r²SCAN, with Löwdin's projections of the states", "program": "our DFT code", "known_error": "In our tests on 61 crystals, our DFT code and VASP agreed within 0.05 eV on a centre and 1 point on a share nine times in ten, but another choice of orbitals often changes a share by 10 to 60% of itself, and typically moves a centre by 0.1 eV, or by 0.3 for an early metal's d and 0.7 for a metal's p."}, "notes": ["Our DFT code projects the states on free atoms' orbitals, made orthogonal by Löwdin's method, and our own script averages over energy, so counts and shares are approximate.", "A shell's centre is the mean energy of the middle 80% of its filled states, over all its element's atoms, and its marks are the means around their 10% and 90% points. Its count includes its share of the bonds, so a formally empty shell has one too.", "In our tests against measurement (in arXiv:1505.05245 and arXiv:2007.11150), r²SCAN put the d states of Zn and Cd 1.6 to 3.2 eV too high.", "Energies are from the Fermi level, and states are counted down to −12 eV, or −17 for Zn 3d and Al 3p. A shell may have gaps between its marks, so its centre is a mean and needn't be a level. Weight in a distant band can pull a mark far out, and the centre too.", "Densities of states are of both spins, and are converged to about 5%, except beside narrow peaks and in dips. Those at the Fermi level are averaged over about 0.1 eV, so beside a steep edge they take in its tail.", "The rest of the states lies in shells that aren't named, such as most elements' outer s, or in no orbital, as between the atoms. Most metals' empty p shells aren't projected on, so their neighbours' counts and shares take in part of that weight."], "values": {"filled_shells": {"Pd 4d": {"electrons_per_atom": 9.3, "centre_eV": -2.59, "lower_mark_eV": -4.6, "upper_mark_eV": -0.6}, "Zn 3d": {"electrons_per_atom": 10.0, "centre_eV": -6.98, "lower_mark_eV": -7.1, "upper_mark_eV": -6.3}, "Al 3p": {"electrons_per_atom": 2.0, "centre_eV": -3.94, "lower_mark_eV": -5.7, "upper_mark_eV": -1.4}}, "states_at_the_fermi_level_per_eV_per_atom": 1.12, "mean_states_per_eV_per_atom_in_ranges_from_the_fermi_level": {"−1.5 to 0 eV": 1.64, "−0.3 to 0 eV": 1.42, "0 to 0.3 eV": 0.74, "0 to 1.5 eV": 0.39}, "shares_at_the_fermi_level_percent": {"Pd 4d": 92, "Al 3p": 1, "the rest": 7}, "states_at_the_fermi_level_per_eV_per_atom_of_its_element": {"Pd 4d": 1.18, "Zn 3d": 0.006, "Al 3p": 0.16}}, "structure": {"cell": {"a": 5.524, "c": 7.709}, "sites": [["Pd", "1a", 0, 0, 0], ["Pd", "1c", 0.5, 0.5, 0], ["Pd", "2e", 0, 0.5, 0.5], ["Pd", "2f", 0, 0.5, 0], ["Pd", "8r", 0.2511, 0.2511, 0.2575], ["Zn", "1b", 0, 0, 0.5], ["Al", "1d", 0.5, 0.5, 0.5]], "relaxed_in": "r²SCAN", "starting_structure": "a calculated one from the Alexandria database"}, "ground_state": {"method": "r²SCAN", "program": "our DFT code", "energy_above_hull_meV_per_atom": 10, "magnetic_order": "none"}, "notes_on_the_results": {"notes": ["Within 1.5 eV of the Fermi level the density of states, per eV and atom and averaged over about 0.1 eV, is highest (2.09) at −1.40 eV. Within 1.5 eV of the Fermi level it is lowest (0.25) at the upper end of that range."]}, "run_times": {"this_property": ["Our DFT code, r²SCAN single point with density of states (16 atoms, 245 k-points, 1,296-point k-mesh for the density of states): 27 s on 16 vCPUs (AMD EPYC)."]}}